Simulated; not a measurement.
{"formula": "Zn2GaPN4", "space_group": "I-4", "property": "Pockels effect", "method": {"name": "r²SCAN perturbation theory for χ⁽²⁾, the Raman tensors, the Born charges and the vibrations at Γ, in a clamped cell at 0 K and at low optical frequency", "program": "The DFT code, with our own scripts for combining those by Veithen, Gonze and Ghosez's formula", "known_error": "In our tests on ten bulk crystals with gaps over 1.5 eV in r²SCAN, a main entry was typically 16% from the measured one and 0.6 to 1.3 times it, but three or four times off against films of AlN and GaN, and other entries were rougher."}, "notes": ["r is in Voigt's notation, with x, y and z along a, b and c. Symmetry gives the entries that aren't listed, and all change sign in the inverted crystal.", "Each largest value is over all polarisations of the light and directions of the field. The field's sense, which isn't given, is the one that makes r positive, and its parts' signs follow that.", "A field E changes the refractive index n by −n³rE/2.", "The remaining notes are on the crystal's structure and ground state.", "The gap in r²SCAN is typically 20 to 30% too narrow, by our tests."], "caution": "The crystal's structure or ground state is in some doubt; see the notes after the results.", "values": {"largest_r_pm_per_V": 0.71, "largest_n3r_pm_per_V": 8.22, "largest_n3r_over_the_permittivity_along_the_field_pm_per_V": 0.82, "of_the_largest_r": {"light_polarised": "at θ = 54° from z and φ = −41° from x", "field": "at θ = 57° from z and φ = −40° from x", "electrons_part_pm_per_V": 0.86, "ions_part_pm_per_V": -0.15, "clamped_permittivity_along_the_field": 9.97, "vibrations_that_give_most": [{"frequency_cm-1": 651, "part_pm_per_V": -0.06, "kinetic_energy": "71% on N and 25% on P"}, {"frequency_cm-1": 607, "part_pm_per_V": -0.03, "kinetic_energy": "64% on N and 34% on P"}, {"frequency_cm-1": 354, "part_pm_per_V": -0.02, "kinetic_energy": "38% on N, 30% on P, 16% on Zn and 15% on Ga"}]}, "r_pm_per_V": {"r41": -0.61, "r63": -0.59, "r51": 0.09, "r13": 0.07}, "electrons_parts_pm_per_V": {"r41": -0.74, "r63": -0.73, "r51": 0.12, "r13": 0.12}, "ions_parts_pm_per_V": {"r41": 0.12, "r63": 0.13, "r51": -0.03, "r13": -0.04}, "refractive_indices_for_light_polarised": {"across c": 2.269, "along c": 2.257}}, "structure": {"cell": {"a": 4.471, "c": 8.479}, "sites": [["Zn", "2a", 0, 0, 0], ["Zn", "2c", 0, 0.5, 0.25], ["Ga", "2b", 0, 0, 0.5], ["P", "2d", 0, 0.5, 0.75], ["N", "8g", 0.2047, 0.2784, 0.6363]], "relaxed_in": "r²SCAN", "starting_structure": "a calculated one from the Alexandria database"}, "ground_state": {"method": "r²SCAN", "program": "dft", "energy_above_hull_meV_per_atom": 12, "magnetic_order": "none"}, "notes_on_the_results": {"notes": ["The electrons' response keeps r²SCAN's own gap, which is about 2.9 eV on its k-mesh, though a mesh can miss the band edges. The cell is clamped, as above its acoustic resonances, so the part that a piezoelectric strain adds is left out.", "The product n³r is largest for about the same light and field as r.", "The ratio of n³r to the clamped permittivity along the field is largest for about the same light and field as r.", "The remaining notes are on the crystal's structure and ground state.", "The crystal lies 12 meV per atom above another structure of this formula, one from our own calculations in space group Pc."]}, "run_times": {"this_property": ["r²SCAN DFPT Raman tensors and χ⁽²⁾ with their ground state (8 atoms, 4×4×4 k-mesh, 640-point k-mesh for the field's response in a reduced basis): 26 min on 16 vCPUs (Intel Xeon).", "r²SCAN DFPT Γ-point phonons, permittivity and Born charges with their ground state (8 atoms, 5×5×5 k-mesh, 6×6×6 k-mesh for the field's response in a reduced basis): 2.2 min on 16 vCPUs (AMD EPYC).", "Together these used 7.4 vCPU-hours."]}}